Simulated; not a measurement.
{"material": "amorphous Ge₁₄Te₇₈Se₈", "nominal_atomic_percent": {"Ge": 14.0, "Se": 8.0, "Te": 78.0}, "how_its_cells_were_made": "A learned potential (a NEP) cooled 6 melts of about 100 atoms (starting temperature 1200 K) at 0.7 K/ps, under 0.3 GPa, and another, PET-MAD, annealed them. VASP, in r²SCAN+rVV10 without spin, then relaxed each glass's atoms and volume at 0 K. The melts were cooled under a load, which was chosen to bring six trial glasses near their measured densities. So fast a quench leaves more disorder than a real glass has, and the composition may really crystallise or unmix.", "cell": "Number 3 of 6. One cell's values scatter about the glass's.", "atoms_in_the_cell": {"Ge": 14, "Se": 8, "Te": 78}, "structure": {"method": "A learned potential's quench, last relaxed in r²SCAN+rVV10 by our DFT code.", "cubic_cell_side_angstrom": 15.309, "positions_angstrom": {"Ge": [[3.59, 10.58, 0.95], [14.82, 3.18, 3.45], [12.97, 1.44, 9.31], [9.66, 13.79, 2.52], [10.82, 3.56, 11.36], [12.5, 10.89, 6.82], [14.46, 8.08, 8.58], [12.52, 6.95, 11.46], [9.6, 3.2, 9.24], [14.22, 10.18, 15.27], [13.87, 14.27, 13.92], [0.65, 15.03, 10.72], [1.66, 9.05, 1.32], [0.16, 5.64, 5.89]], "Se": [[1.27, 3.66, 5.03], [10.75, 5.68, 12.43], [6.05, 15.15, 13.4], [12.31, 7.14, 9.07], [0.71, 8.74, 14.43], [13.03, 2.71, 11.31], [11.34, 1.69, 2.99], [14.24, 9.26, 6.5]], "Te": [[9.88, 5.43, 1.84], [9.09, 0.23, 0.59], [3.11, 14.25, 0.61], [5.76, 5.75, 2.07], [9.38, 5.08, 4.54], [11.69, 10.92, 9.32], [6.16, 10.14, 12.09], [6.39, 8.97, 4.44], [4.64, 2.82, 14.91], [14.88, 5.99, 11.98], [8.37, 11.44, 2.44], [9.21, 2.17, 4.42], [4.01, 4.88, 8.7], [4.12, 3.33, 2.29], [13.48, 13.08, 5.69], [12.86, 5.44, 5.7], [14.73, 2.15, 7.6], [2.45, 13.92, 6.66], [3.33, 5.12, 14.0], [11.93, 12.79, 1.58], [5.37, 7.49, 12.31], [7.6, 13.43, 12.34], [2.26, 3.84, 11.73], [10.88, 1.49, 7.79], [13.34, 5.29, 3.0], [6.03, 2.5, 5.13], [4.97, 2.98, 11.35], [5.95, 14.98, 0.71], [0.5, 2.49, 1.09], [5.67, 9.01, 0.83], [14.5, 5.97, 14.7], [14.96, 10.26, 2.52], [3.59, 12.03, 14.15], [1.11, 11.78, 8.42], [0.01, 9.8, 10.37], [9.29, 8.27, 2.11], [11.82, 9.11, 15.23], [13.59, 14.22, 9.85], [8.83, 5.16, 7.86], [2.87, 0.66, 3.26], [2.28, 12.96, 10.6], [10.37, 10.36, 5.32], [0.38, 0.67, 13.11], [7.24, 11.11, 15.21], [13.6, 14.99, 1.11], [9.11, 2.27, 12.87], [11.77, 14.11, 12.24], [2.64, 8.53, 11.2], [3.65, 12.36, 2.88], [4.28, 0.42, 10.6], [13.38, 1.22, 4.44], [9.64, 12.68, 8.85], [9.77, 13.31, 14.27], [9.05, 8.3, 9.92], [7.61, 4.4, 0.53], [5.35, 11.11, 9.29], [7.74, 1.72, 10.5], [8.22, 11.02, 7.11], [13.48, 3.46, 15.22], [1.58, 7.64, 4.92], [3.93, 8.77, 8.81], [6.66, 7.87, 6.95], [5.06, 5.57, 6.31], [5.45, 1.56, 7.79], [0.72, 12.63, 4.7], [7.05, 6.28, 10.09], [12.19, 9.4, 12.34], [2.3, 6.76, 2.44], [8.76, 14.4, 4.83], [15.17, 12.05, 13.75], [1.71, 1.62, 9.2], [6.88, 14.51, 7.68], [9.01, 9.59, 12.34], [0.91, 6.11, 8.41], [3.87, 10.12, 4.81], [5.51, 15.29, 4.0], [5.01, 12.56, 6.57], [11.89, 8.73, 2.9]]}}, "density": {"method": "The volume that VASP's r²SCAN+rVV10 gave after the learned potential's quench.", "known_error": "It was about 4% under the measured density in 32 chalcogenide glasses and films.", "g_per_cm3": 5.37}, "thermal_conductivity": {"method": "Calculated by the harmonic theory of Allen and Feldman, in r²SCAN+rVV10 without spin, by our plane-wave PAW DFT code. That relaxed the cell's atoms again at its volume, to 0.003 eV/Å, and found its force constants by perturbation theory, at 300 eV and Γ. They were interpolated to 4×4×4 wavevectors. The long-ranged forces of the Born charges are left out in this cell, where the filled and empty levels at that k-point, which may be a defect's, lie within 0.5 eV, and the levels there are smeared by 0.05 eV. A mode's diffusivity sums its couplings to the others by the heat flux, and we gave that sum's delta function a Gaussian's standard deviation of 0.26 meV, which is four spacings of the lower half of the modes. The modes have Bose–Einstein statistics, and the structure is frozen at every temperature. Anharmonicity, the long free paths of sound waves, any electrons' heat and a film's interfaces are left out.", "known_error": "It usually reads low, and it failed its check on changes. For about 35 chalcogenide glasses and films at room temperature, it gave a median of about 0.75 of the measured value, and 0.6 to 1.15 for eight in ten. Most bulk selenides read about 0.7, as did Ge₂Sb₂Te₅, the best-measured film, while one laboratory's films and two Te-rich glasses mostly read high. It followed the changes among bulk Ge–Ga–Se glasses, but among like tellurides it did worse than assuming none. Other temperatures are unchecked, and many such glasses soften or crystallise below 600 K.", "cautions": ["Some of these results are doubtful; see the notes after them."], "at_300_k_w_per_m_k": 0.137, "along_x_y_and_z_at_300_k_w_per_m_k": [0.132, 0.128, 0.151], "by_temperature_w_per_m_k": {"100 K": 0.131, "150 K": 0.134, "200 K": 0.136, "250 K": 0.136, "300 K": 0.137, "400 K": 0.137, "500 K": 0.137, "600 K": 0.137}, "notes_on_the_results": {"cautions": ["In this cell, some interpolated modes away from Γ are imaginary, and are left out.", "In this cell, halving or doubling the Gaussian changes the value at 300 K by 17%.", "In this cell, halving or doubling the Gaussian changes the value at 100 K by 18%."]}}, "run_times": ["r²SCAN+rVV10 relaxation, perturbation theory and Allen–Feldman sums in our DFT code (100 atoms): 3,800 s on 16 vCPUs (AMD EPYC)."]}